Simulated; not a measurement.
{"fragment": "Si2H6", "formula": "Si2H6", "covered_by": "Si*, 3 in the cell, or 2.6 a nm²", "face": "NiSi(111)", "about": "Part of a network of reactions for the thermal atomic layer deposition of NiSi on itself. The slab was cut from the crystal at rev-vdW-DF2's lattice (a = 5.156, b = 3.364, c = 5.600 Å), and is 8.2 Å thick, with its lowest 57% of atoms held and Ni and Si outermost. In rev-vdW-DF2 it had the lowest surface energy, by only 1 to 3%, of 39 endings of 9 low-index faces that aren't polar, each in its smallest cell, at chemical potentials midway between those of the film's equilibria with its two neighbouring solids. In rev-vdW-DF2's tests of this slab with Cl, CO and an adatom, a finer k-mesh than the energies' moved an energy of adsorption by up to 0.01 eV (0.8%), a wider cell (where the site was the same) by 0.009 eV (0.7%), and more held layers by 0.03 eV (2.3%), where the percentages are of those energies' mean size.", "method": "Plane-wave PAW DFT in our DFT code. rev-vdW-DF2 made the structures and vibrations, from starts that learned potentials proposed, and r²SCAN+rVV10, optB88-vdW and RPBE are single points on those structures. optB88-vdW is close kin to rev-vdW-DF2, so their agreement shows little. RPBE has no dispersion, so it binds large fragments too weakly, to the slab and to each other. A star marks what is adsorbed. Energies are electronic, with no zero-point energy unless they say so. PET-MAD ran with D3 dispersion. The slab is Ni42Si48, with its lowest 51 atoms held, in a cell of 1.16 nm² by 27.5 Å, with a dipole correction. Its k-mesh is 2×2 shifted for structures and 3×3 shifted for energies, which are extrapolated from a Gaussian smearing of 0.2 eV. Each energy had a search for lower electronic states. rev-vdW-DF2's also tested for a magnet, and the other methods have spin only where it found one. In a bond or a structure the slab's atoms are marked (s) and the layer's (l), and z is from the slab's highest atom under the layer alone. Atoms count as bonded within 1.22 times the sum of their covalent radii plus 0.1 Å, and hollows of different stacking aren't told apart. Wavenumbers are with the slab held still, so by the reduced mass the stretch of a bond to one of its atoms is too low, by up to about half where that atom is much the lighter. The layer is held still too, so the stretch of a heavy atom's bond to one of its light atoms can be several times too low. The layer serves as the surface. Its atoms stay near their places in the lowest arrangement found in which all touch the slab, and none of the slab's moves by over about 1.8 Å. Each energy is taken against that layer alone. Whatever the equation names is added to the whole layer. Whether such a layer would form, or last at a process's temperature, isn't tested here.", "the_layer_alone_in_rev-vdW-DF2": {"copies_by_their_bonds": {"Si to 2 Ni and 3 Si": 3}}, "known_errors": ["Against 9 binding energies of H, O and small molecules on Ru, Rh and Ir, derived from measurements, the mean absolute error was 0.33 eV (29% of the mean size) in rev-vdW-DF2, 0.49 (43%) in r²SCAN+rVV10, 0.33 (29%) in optB88-vdW and 0.29 (25%) in RPBE. In rev-vdW-DF2, all of them were too strong. RPBE's error is mostly that of NH₃ and two alkanes, which it binds too weakly or not at all. In rev-vdW-DF2, 7 differences between them of over 0.2 eV (0.61 on average) were 25% off, and 100% had the right sign. So rev-vdW-DF2 missed our pass mark (0.2 eV and 25%, with differences under 50% off and 85% right in sign). Trends between faces are barely tested. No measured case had a halogen, a precursor or a large ligand, or was on Mo or a compound.", "That check is of clean faces. Among spectators only two values were checked, water's binding among O on Ru and CO's barrier to burning among O on Rh (with 0.44 of a layer, against the measured 0.5), and the mean absolute error was 0.18 eV (20% of the mean size) in rev-vdW-DF2, 0.33 (37%) in r²SCAN+rVV10, 0.18 (21%) in optB88-vdW and 0.27 (30%) in RPBE. These are too few for a pass.", "A lower arrangement may exist. A fragment that is no step's reactant has seldom had such a start.", "Of 161 random states and tops on covered faces, a search twice as long from another seed found one lower by over 0.1 eV for 29 (18%), by 1.12 eV at most, and only a higher one for 25. It found one for 1 of the 2 that had none.", "In 14 random cases with no spin in the narrower cells, VASP's r²SCAN+rVV10 gave the saddles' heights over their two ends within 0.008 eV of this program's on average (1.0% of their mean size), and 0.04 eV at worst."], "search": "The learned potential PET-MAD relaxed 40 starts, and then 16 changes to the lowest. The starts brought the free molecule down onto the layer, so a lower form may lie behind a barrier. Another learned potential relaxed the lowest again, with more starts. DFT relaxed 5 of the proposed structures.", "reaction": "Si2H6(g) → Si2H6*", "its_energy_eV": {"covered": {"rev-vdW-DF2": -0.39, "r²SCAN+rVV10": -0.37, "optB88-vdW": -0.47, "RPBE": 0.23, "range": "0.70 eV, 192% of their mean size (0.10 eV without RPBE)", "signs": "differ, but only by RPBE's"}, "clean": {"rev-vdW-DF2": -0.45, "r²SCAN+rVV10": -0.6, "optB88-vdW": -0.31, "RPBE": 0.38}}, "rise_from_the_clean_face_eV": {"rev-vdW-DF2": 0.07, "r²SCAN+rVV10": 0.23, "optB88-vdW": -0.17, "RPBE": -0.15, "range": "0.40 eV, 258% of their mean size (0.40 eV without RPBE)", "signs": "differ"}, "in_rev-vdW-DF2": {"bonded": "no bond to the slab", "bonded_on_the_clean_face": "Si to 2 Ni and 1 Si; H to 1 Ni (×2)", "bonds_to_the_slab_Å": "none, and the nearest contact is 2.90 Å", "own_bonds_Å": {"Si1–H2": 1.5, "Si1–H3": 1.5, "Si1–H4": 1.5, "Si1–Si5": 2.35, "Si5–H6": 1.5, "Si5–H7": 1.5, "Si5–H8": 1.5}, "bader_charge_e": -0.04, "bader_charges_e": {"Si1": 1.93, "H2": -0.65, "H3": -0.66, "H4": -0.65, "Si5": 1.93, "H6": -0.65, "H7": -0.66, "H8": -0.64}, "work_function_eV": {"the_layer_alone": 4.85, "with_it": 4.78}, "wavenumbers_cm-1": "30 38 53 57 79 130 157 368 387 414 585 598 798 880 895 901 914 916 2111 2131 2138 2140 2149 2152", "structure_Å": "Si1 0.00 0.00 3.47; H2 -0.66 0.06 4.81; H3 -1.07 -0.10 2.42; H4 0.76 1.27 3.25; Si5 1.44 -1.86 3.41; H6 0.69 -3.10 3.02; H7 2.56 -1.67 2.44; H8 2.02 -2.07 4.77"}, "notes": ["Si2H6* is bound differently on the clean face (Si to 2 Ni and 1 Si; H to 1 Ni (×2)), so the two faces' values are of unlike states."], "doubts": ["Some of these results are doubtful; see the notes after them."], "notes_on_the_results": {"doubts": ["In rev-vdW-DF2 3 of 5 starts of Si2H6* on the clean face didn't stay as they were. The lowest of those became SiH3SiH2* + H*, 0.91 eV below the given state, which may be short-lived."]}, "run_times": ["a search for a fragment's layers with the learned potential PET-MAD (111 atoms): 1,681 s on 16 vCPUs (AMD EPYC).", "anneals by molecular dynamics, and relaxations with a learned potential, and not DFT (93 atoms): 109 s on one shared H100.", "relaxations with a learned potential, and not DFT, 2 runs (93 to 101 atoms): 1 to 13 s each on one shared H100.", "rev-vdW-DF2 relaxation of a slab in our DFT code, 7 runs (93 to 101 atoms): 56 to 373 s each on 16 vCPUs (AMD EPYC).", "rev-vdW-DF2 single point on a slab in our DFT code, with a search for lower electronic states, 4 runs (93 to 101 atoms): 30 to 416 s each on 16 vCPUs (AMD EPYC).", "a search for a fragment's poses with the learned potential PET-MAD (101 atoms): 332 s on 16 vCPUs (AMD EPYC).", "r²SCAN+rVV10 single point on a slab in our DFT code, with a search for lower electronic states, 2 runs (93 to 101 atoms): 211 to 434 s each on 16 vCPUs (AMD EPYC, Intel Xeon).", "optB88-vdW single point on a slab in our DFT code, with a search for lower electronic states, 2 runs (93 to 101 atoms): 59 to 72 s each on 16 vCPUs (AMD EPYC).", "RPBE single point on a slab in our DFT code, with a search for lower electronic states, 2 runs (93 to 101 atoms): 44 to 61 s each on 16 vCPUs (AMD EPYC).", "rev-vdW-DF2 force constants of an adsorbate by finite differences in our DFT code, 2 runs (101 atoms): 382 to 413 s each on 16 vCPUs (AMD EPYC)."]}